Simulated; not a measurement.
{"formula": "Zr2Ni2Sn", "space_group": "P4/mbm", "property": "surface energy and work function", "of": {"face": "(2 0 1)", "termination": "Ni, with Zr at 0.22 Å beneath it as cut"}, "method": {"name": "r²SCAN on a slab", "program": "dft", "known_error": "In our r²SCAN tests, work functions were 0.2 eV too low on average and up to 0.7 (37 faces of 16 crystals), and five elements' mean surface energies within 21% of measurement; compounds' are untested."}, "notes": ["The slab has no spin, so any moment that Ni would take up at the face is left out.", "The surface stress is rough: in our test on one face of a metal, it went from 0.8 to 1.9 N/m with the mesh and the thickness.", "The cut breaks 17.3 Zr–Ni (2.67 to 2.71 Å), 11.5 Zr–Sn (3.13 Å), 8.6 Zr–Zr (3.39 to 3.41 Å), 5.8 Ni–Sn (2.80 Å) and 2.9 Sn–Sn (3.41 Å) bonds per nm², for the two new faces together.", "The slab is bare and stoichiometric. A learned potential (PET-OMat) chose its cut and starting positions, from which r²SCAN relaxed it, with its middle held. A reconstruction may have been missed, and no other thickness was tried.", "The values leave out spin–orbit coupling.", "The remaining notes are on the crystal's structure and ground state.", "A real form can lie above another if it is made at high pressure or temperature. DFT can also misrank two forms, as r²SCAN puts rutile above anatase, and hcp Co above bcc."], "values": {"surface_energy_J_per_m2": 1.65, "work_function_eV": 3.92, "tensile_surface_stress_averaged_over_directions_N_per_m": 2.1, "outer_atoms_move_out_from_slab_middle_A": {"Ni": -0.21}}, "structure": {"cell": {"a": 7.076, "c": 3.411}, "sites": [["Zr", "4g", 0.1693, 0.6693, 0], ["Ni", "4h", 0.3752, 0.8752, 0.5], ["Sn", "2b", 0, 0, 0.5]], "relaxed_in": "r²SCAN", "starting_structure": "a measured one from the Crystallography Open Database", "slab": {"atoms": 50, "thickness_A": 12.3, "surface_cell": {"a": 7.08, "b": 9.83, "gamma": 90.0}}}, "ground_state": {"method": "r²SCAN", "program": "dft", "energy_above_hull_meV_per_atom": 46, "magnetic_order": "none"}, "notes_on_the_results": {"notes": ["The remaining notes are on the crystal's structure and ground state.", "Another structure of this formula, one from the Materials Project in space group P4_2/mnm, lies 9 meV per atom below the crystal."]}, "run_times": {"this_property": ["The learned potential PET-OMat, first guess at the structure, which DFT may not use (10 atoms): 9 s on 4 vCPUs (Intel Xeon).", "The learned potential PET-OMat, screening and relaxations of candidate slabs, 3 runs (at most 112 atoms): from 33 s (1 face) to 4.8 min (10 faces) on 16 vCPUs (AMD EPYC), summing to 6.4 min.", "r²SCAN relaxation in a fixed cell, 5 runs (cell with vacuum): from 61 s (50 atoms, 24 k-points, 6 steps) to 1.9 min (60 atoms, 22 k-points, 5 steps) on 16 vCPUs, summing to 6.7 min.", "r²SCAN single point, 9 runs: from 14 s (10 atoms, 1,296 k-points) to 5.3 min (60 atoms, 48 k-points, cell with vacuum) on 16 vCPUs, summing to 13 min.", "Together these used 6.9 vCPU-hours.", "These runs were for 5 cuts of its faces together."]}}